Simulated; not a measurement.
{"title": "ClF₃ breaking its Cl–F bond, on bare IrO₂(110)", "sort": "an etchant's dissociation", "process": "chemical etching, by neutral molecules or atoms in a vacuum, with no ions, light or solvent", "equation": "the surface + ClF₃(g) → ClF (near the surface, with no covalent bond to it) + 2 F (each on 1 Ir)", "notation": "A star marks an atom that is bound to the rest of the solid, a dot a dangling bond, and (g) one molecule or atom in the gas.", "surface": "bare IrO₂(110).", "molecules": ["ClF₃, chlorine trifluoride"], "series": [{"series": "A molecule breaks one of its bonds on a bare surface (the surface: bare IrO₂(110))", "what_changes": "the etchant", "here": "ClF₃"}, {"series": "A molecule breaks one of its bonds on a bare surface (the etchant: ClF₃)", "what_changes": "the surface and its site", "here": "bare IrO₂(110)"}], "method": {"slab": "The slab was cut from the bulk crystal, with 3 trilayers. The lowest is held at the bulk's places. For this record DFT relaxed all but the 36 held atoms of the slab's 108 (Ir₃₆O₇₂), in a periodic cell of 11.40 by 11.40 Å at 113° (1.20 nm²) that is 25 Å high.", "dft": "Plane-wave PAW DFT, with a cutoff of 570 eV (around which the plane waves fade out), a 3×3 mesh of k-points centred on Γ, Gaussian smearing of 0.2 eV and a dipole correction. Each gas is one molecule in a box, at the same cutoff. Structures were converged on r²SCAN+rVV10's own forces, to 0.03 eV/Å unless a doubt says otherwise, by our optimiser, in which a learned potential only chooses the next point. Each energy is then a single point with a search for lower electronic states, magnetic ones included. The values in rev-vdW-DF2 and RPBE are such single points on r²SCAN+rVV10's structures, and not those methods' own minima or saddles. RPBE has no dispersion term, so can put a state that dispersion binds, as it does a large adsorbed molecule, far too high.", "search": "Paths were searched with the potential PET-MAD (PET-MAD-S 1.6, learned from r²SCAN without spin), with D3(BJ) added. From 8 choices of reacting atoms it relaxed 80 poses with the bonds half made, tried to climb from 16 of them to saddles, and drove the bonds from 10 other starts, and found 10 paths, repeats included. The choices were of these sorts: with only F drawn to Ir; with F drawn to Ir and Cl to O; with F drawn to Ir and Cl to Ir. One of the lowest paths was then tried in DFT. A lower path, or another reaction altogether, may exist. Any barrier between the gas and the path's start wasn't searched for in DFT. Beside those counts, a second search from 40 new starts, with another learned potential, offered DFT no further path. The lowest product was sought from poses of the whole gas, and then by 582 relaxations in another learned potential, with the fragments set down at random sites or as in like cases' products. DFT relaxed 4 of the forms that those searches gave. The times that are listed leave out those searches' runs on the potentials.", "zero_point_terms": "They are harmonic, from the vibrations of 10 atoms at and around the reacting bonds, with all the others held."}, "known_errors": ["This sort of step hasn't been checked against measurements. Where 17 saddles from the same search were set against experiments, mostly for small molecules on silicon and metals, r²SCAN+rVV10's energy from the gas was off by 0.38 eV on average (70% of their mean size), and too low in 16. In a related check of 14 measured bonds of H, O, Cl and I atoms to metals, r²SCAN+rVV10 overbound by a mean 12% (28% in the four with a halogen), where RPBE erred by 5%.", "In a random 44 steps with a whole barrier, a harder search from another seed moved that by a mean 0.04 eV (3%), and lowered no highest saddle by over 0.05 eV, but in two it found only a barrier 0.3 or 0.5 eV (5 or 48%) higher. Of eight with a partial or stray path, it lowered one by 1.05 eV (75% of those barriers' mean). Of 11 with no barrier, it gave a saddle in one. ", "Energies are electronic ones, extrapolated to no smearing, with no zero-point, thermal or entropy terms and no spin–orbit coupling. They hold for this slab and coverage, and the slab's size wasn't varied for this case."], "doubts": ["Some of these results are doubtful; see the notes after them."], "reacting_bonds": {"mechanism_searched": "One Cl–F bond parts. The halves were drawn towards open atoms of the surface, but are free to end anywhere, or to part further.", "site_and_mechanism": "with only F drawn to Ir", "bonds_to_break": ["F111–Cl109"], "pairs_that_the_search_drew_together": ["Ir79–F111"]}, "outcome": "No barrier was found along this path. DFT followed it downhill to the reacted state. It starts 0.30 eV below the reactants apart, with the gas's nearest atom 3.3 Å from one of the surface's. The lowest product found with no other bond of the gas parted is ClF₂ (on 2 Ir) + F (on 1 Ir).", "values": [{"quantity": "barrier from the path's start to its end", "definition": "No saddle was found, in r²SCAN+rVV10. The other methods didn't test that.", "eV": {"r²SCAN+rVV10": 0.0}}, {"quantity": "reaction energy", "definition": "The energy of the path's end less that of the reactants apart. It's negative where the step releases energy. The product is the minimum in which this path ends, and may not be the lowest.", "eV": {"r²SCAN+rVV10": -5.23, "rev-vdW-DF2": -4.76, "RPBE": -4.11}, "agreement": "The slab's 2 methods with dispersion agree on the sign, and span 0.47 eV, or 9% of r²SCAN+rVV10's value. RPBE, without dispersion, has the same sign as r²SCAN+rVV10.", "zero_point_term_to_add_eV": {"r²SCAN+rVV10": 0.03}}, {"quantity": "reaction energy to the lowest product found", "definition": "The energy of the same bond's splitting, to the lowest product of a separate search over sites and conformers, which a learned potential proposed and DFT relaxed. No path to that product was calculated. This case's series take this value. In it Cl109 is bonded to F110 and F112; F111 is bonded to Ir79.", "eV": {"r²SCAN+rVV10": -5.84, "rev-vdW-DF2": -5.23, "RPBE": -4.11}, "agreement": "The slab's 2 methods with dispersion agree on the sign, and span 0.61 eV, or 10% of r²SCAN+rVV10's value. RPBE, without dispersion, has the same sign as r²SCAN+rVV10."}], "notes": ["In rev-vdW-DF2 the atoms' moments differ much from r²SCAN+rVV10's in the path's end.", "In RPBE the atoms' moments differ much from r²SCAN+rVV10's in the path's end."], "states": {"about": "All of these are r²SCAN+rVV10's, unless a key names another method. An atom's number is its place in the cell, and a bonded neighbour is any atom within about 1.3 times the sum of the covalent radii, which at a saddle can be a mere contact. Energies count from the surface before the step, with any arriving gas far away. Atoms' moments are Hirshfeld's. Where a molecule has no bound empty level, its LUMO is a state of its box. A d band's centre is taken from 10 eV below the Fermi level to 5 eV above. The dipole is the whole cell's, and is positive where its positive end is on top.", "in_order": [{"state": "the surface before the step", "is": "a minimum", "bonded_neighbours_Å": {"Ir79": "O67 1.92, O100 1.99, O101 1.99, O93 2.00, O91 2.00"}, "bader_charges_e": {"Ir79": 1.64}, "work_function_eV": 6.09, "d_band_centres_from_the_fermi_level_eV": {"Ir79": -2.06}, "dipole_e_Å": -0.02}, {"state": "the arriving gas", "is": "a molecule of ClF₃", "lengths_Å": {"F111–Cl109": 1.61}, "bonded_neighbours_Å": {"Cl109": "F111 1.61, F110 1.71, F112 1.71", "F111": "Cl109 1.61"}, "bader_charges_e": {"Cl109": 1.31, "F111": -0.37}, "homo_lumo_gap_eV": {"r²SCAN+rVV10": 3.45}}, {"state": "the path's start", "is": "no minimum, but the point from which DFT's free relaxation began, as the potential's search placed it", "energy_eV": -0.3, "lengths_Å": {"F111–Cl109": 1.63, "Ir79–F111": 3.29}}, {"state": "the path's end", "is": "a minimum", "energy_eV": -5.23, "lengths_Å": {"F111–Cl109": 3.15, "Ir79–F111": 1.89}, "bonded_neighbours_Å": {"Ir79": "F111 1.89, O67 1.96, O93 1.98, O91 1.99, O100 1.99, O101 1.99", "Cl109": "F110 1.65", "F111": "Ir79 1.89"}, "bader_charges_e": {"Ir79": 1.97, "Cl109": 0.45, "F111": -0.56, "sum over the atoms from the gas": -1.11}, "moments_muB": {"cell": -0.67, "Ir79": 0.3, "Cl109": -0.01, "F111": 0.06}, "work_function_eV": 7.12, "dipole_e_Å": -0.72, "other_bonds_since_the_reactants": "Ir80–F112 formed, and Cl109–F112 parted"}]}, "structures": {"about": "Positions in Å of the reacting groups and the atoms that hold them, with the vacuum along +z. The minima and saddles are r²SCAN+rVV10's. The slab is periodic in its plane, so two bonded atoms may be printed a cell apart.", "the path's start": "O67 7.95 6.23 11.57; Ir79 7.79 5.98 13.47; Ir80 10.42 4.23 13.47; O91 9.78 6.11 13.61; O93 7.15 7.87 13.61; O100 5.81 5.86 13.52; O101 8.44 4.11 13.53; Cl109 8.18 4.95 17.90; F110 6.66 5.43 18.50; F111 8.02 6.10 16.75; F112 9.71 4.58 17.20", "the path's end": "O67 7.88 6.10 11.56; Ir79 7.83 6.04 13.52; Ir80 10.45 4.29 13.52; O91 9.81 6.17 13.54; O93 7.19 7.91 13.54; O100 5.84 5.90 13.49; O101 8.47 4.15 13.51; Cl109 8.82 3.53 16.96; F110 7.65 2.93 17.95; F111 7.76 6.05 15.41; F112 10.51 4.26 15.44"}, "notes_on_the_results": {"doubts": ["This thin slab shears by about 0.2 Å across its rows, which a thick one may not.", "The single point of the lowest product has a force of 0.09 eV/Å, where the run that made its structure had 0.02. That run had no spin, and the single point has moments.", "By the path's end, Cl109–F112 parted too. The search didn't ask for that, and the energies include it.", "The single point of the path's end has a force of 0.11 eV/Å, where the run that made its structure had 0.03. That run had no spin, and the single point has moments."]}, "run_times": ["search for the step's paths with the learned potential PET-MAD and D3(BJ) (112 atoms): 820 s on 16 vCPUs (AMD EPYC).", "starts for a second search with the learned potential PET-MAD and D3(BJ) (112 atoms): 449 s on 8 vCPUs (AMD EPYC).", "searches for saddles and their ends with a learned potential, and not DFT (112 atoms): 35 s on one shared H100.", "r²SCAN+rVV10 relaxation, with the learned potential PET-MAD choosing the steps, 5 runs (108 to 112 atoms): 142 to 595 s each on 16 vCPUs (AMD EPYC, AMD EPYC 9755).", "r²SCAN+rVV10 single point, with a search for lower electronic states, 7 runs (108 to 112 atoms): 986 to 8,443 s each on 16 vCPUs (AMD EPYC, AMD EPYC 9755, Intel Xeon, Intel Xeon 6975P-C).", "r²SCAN+rVV10 relaxation of a molecule in the DFT code, with the learned potential PET-MAD choosing the steps (4 atoms): 16 s on 8 vCPUs (AMD EPYC).", "r²SCAN+rVV10 single point of a molecule in the DFT code, with a search for lower electronic states (4 atoms): 16 s on 8 vCPUs (AMD EPYC).", "r²SCAN+rVV10 search for saddles and their ends in the DFT code, with the learned potential PET-MAD choosing the steps (112 atoms): 1,515 s on 16 vCPUs (Intel Xeon 6975P-C).", "rev-vdW-DF2 single point, with a search for lower electronic states, 2 runs (112 atoms): 469 to 532 s each on 32 vCPUs (AMD EPYC 9755).", "RPBE single point, with a search for lower electronic states, 2 runs (112 atoms): 568 to 608 s each on 32 vCPUs (AMD EPYC 9755).", "rev-vdW-DF2 single point of a molecule in the DFT code, with a search for lower electronic states (4 atoms): 15 s on 8 vCPUs (AMD EPYC).", "RPBE single point of a molecule in the DFT code, with a search for lower electronic states (4 atoms): 6 s on 8 vCPUs (AMD EPYC).", "rev-vdW-DF2 single point, with a search for lower electronic states (108 atoms): 383 s on 16 vCPUs (AMD EPYC).", "RPBE single point, with a search for lower electronic states (108 atoms): 1,458 s on 16 vCPUs (Intel Xeon).", "r²SCAN+rVV10 force constants by finite differences in the DFT code, 2 runs (108 to 112 atoms): 1,403 to 4,362 s each on 16 vCPUs (AMD EPYC, Intel Xeon).", "r²SCAN+rVV10 force constants by finite differences in the DFT code (4 atoms): 137 s on 8 vCPUs (Intel Xeon)."]}